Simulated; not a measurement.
{"formula": "Sr4Fe4O11", "space_group": "Cmmm", "property": "Bader charges", "method": {"name": "r²SCAN+U (U = 2.5 eV on Fe), with Bader's analysis of the density", "program": "our DFT code", "known_error": "In our tests on over 100 crystals, our DFT code's and VASP's mean charges of an element differed by 0.01 e in the median, and by about 0.3 e at most, in perchlorates, where our DFT code's match a calculation with all the electrons."}, "notes": ["Sites are numbered by element in the order of the structure's list, and are given only where an element's atoms differ by 0.05 e or more.", "A Bader charge is not an oxidation state: in a salt it's usually smaller, and in an alloy it also counts how the atoms share the space.", "Our own script averages the atoms' charges, and gives any maximum of the density on a bond between two like atoms of a non-metal or metalloid to those atoms.", "The remaining notes are on the crystal's structure and ground state.", "In our tests on oxides, the gap in r²SCAN with a U missed measured ones by 0.5 eV on average, and was about as often too wide as too narrow.", "r²SCAN+U can choose the wrong magnetic order, or give one to a crystal that really has none."], "structure": {"cell": {"a": 7.689, "b": 10.996, "c": 5.48}, "sites": [["Sr", "2a", 0, 0, 0], ["Sr", "2b", 0.5, 0, 0], ["Sr", "4j", 0, 0.2589, 0.5], ["Fe", "4e", 0.25, 0.25, 0], ["Fe", "4h", 0.2529, 0, 0.5], ["O", "2c", 0.5, 0, 0.5], ["O", "4i", 0, 0.271, 0], ["O", "16r", 0.2237, 0.1196, 0.2628]], "relaxed_in": "r²SCAN+U (U = 2.5 eV on Fe)", "starting_structure": "a measured one from the Crystallography Open Database"}, "values": {"mean_charges_e": {"Sr": 1.62, "Fe": 1.88, "O": -1.27}, "charges_of_unlike_sites_e": {"Fe1": 1.93, "Fe2": 1.83}, "mean_basin_volumes_Å3": {"Sr": 15.4, "Fe": 7.8, "O": 12.6}}, "ground_state": {"method": "r²SCAN+U", "program": "our DFT code", "energy_above_hull_meV_per_atom": 0, "magnetic_order": "antiferromagnetic"}, "run_times": {"this_property": ["Our DFT code, r²SCAN+U single point with Bader charges (38 atoms, 96 k-points, spin-polarised): 96 s on 16 vCPUs (AMD EPYC)."]}}